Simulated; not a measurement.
{"formula": "FeWO4", "space_group": "P2/c", "property": "the paramagnet's gap, local moments and mass enhancement, from its d electrons' repulsion", "method": {"name": "DFT+DMFT, starting from the crystal as relaxed in r²SCAN+U (U = 2.5 eV on Fe and 3 eV on W)", "program": "w2dynamics 1.1.5; Quantum ESPRESSO 7.5; TRIQS 4.0.2", "settings": {"double_counting": "following", "kelvin": 600, "anion_u": true}, "run_in": "PBEsol+DMFT at 600 K", "by_quantity": ["band gap: PBEsol+DMFT at 600 K, paramagnetic"], "in_general": "Dynamical mean-field theory solves open d shells' density–density repulsion by quantum Monte Carlo, without magnetic order, spin–orbit coupling or correlations between atoms. It starts from DFT, with a fixed U lowering anions' p levels. U is from linear response (±0.5 eV), and J 70% of the atom's. Gaps are mostly within 1 eV of measurement (Fe₂O₃'s is nearly doubled), γ within about threefold. Some Mott insulators stay metallic. Its bands are r²SCAN's, or PBEsol's if that loop fails, lets a d count run away or loses a high spin. In our tests its gaps on r²SCAN's and PBEsol's bands differed by up to about 0.8 eV, either way. On r²SCAN's its γ was lower in 9 of 10 metals, typically by 15%, and so further below measurement in 8. On r²SCAN's bands over a third of the high-spin oxides of Mn, Fe and Co didn't settle, and so got no values. On PBEsol's, the fluoride MnF₂'s gap is 2 to 4 eV too narrow. Quantum ESPRESSO gives the bands and U. TRIQS gives the orbitals and lattice sums, and w2dynamics the Monte Carlo, which TRIQS repeats. Our own scripts run the loop, fit the self-energy, and derive gaps, masses and γ.", "caveats": ["A broad band may give none, though it holds many states. The gap is found from a self-energy that is continued from imaginary frequencies, so gaps that differ by under about 0.4 eV may differ only by noise.", "Hund's coupling, the double counting and the use of a U on anions were chosen here to suit measured gaps, masses and heat capacities, perhaps including this crystal's."]}, "values": {"paramagnet's_state_by_DMFT_(insulator_semimetal_bad_metal_damped_metal_or_Fermi_liquid)": "insulator", "paramagnet's_gap_by_DMFT_in_eV": 1.7, "magnetic_ions'_share_of_the_states_at_the_poorer_edge_of_the_gap_by_DMFT_taken_as_0_if_there_is_no_gap_or_a_wide_band_sets_it_in_%": 7, "mass_enhancement_by_DMFT": null, "electronic_heat_capacity_coefficient_γ_by_DMFT_per_formula_unit_in_mJ/(mol_K²)": null, "paramagnet's_largest_lasting_local_moment_along_one_axis_by_DMFT_in_μB": 3.8, "largest_instantaneous_local_moment_along_one_axis_by_DMFT_in_μB": 3.85}, "structure": {"cell": {"a": 4.763, "b": 5.686, "c": 4.995, "beta": 90.16}, "sites": [["Fe", "2e", 0, 0.1719, 0.25], ["W", "2f", 0.5, 0.68, 0.25], ["O", "4g", 0.2456, 0.1247, 0.6069], ["O", "4g", 0.2888, 0.3911, 0.0652]], "relaxed_in": "r²SCAN+U (U = 2.5 eV on Fe and 3 eV on W)", "starting_structure": "a measured one from the Crystallography Open Database"}, "notes_on_the_results": {"notes": ["DFT+DMFT of the paramagnet at 600 K, by w2dynamics and TRIQS on Quantum ESPRESSO's PBEsol bands without spin. The p levels are lowered by a fixed U, from linear response in other compounds: 8 eV on O. The d shells have U from linear response and J at 70% of the free atom's: 7.1 and 0.82 eV for Fe. The 5d shells of W were left as bands. r²SCAN's bands were tried first, but the loop didn't settle in two runs.", "The paramagnet is an insulator, with a gap of 1.7 eV, where the bands have none. In their nearest 0.5 eV, the main bodies of states are 93% Fe d on the filled side and 7% Fe d on the empty one.", "Fe's d shell holds 6.09 electrons with its share of the bonds (6.31 in the bands), and that number fluctuates by ±0.41. Electrons in each orbital, lowest level first: t₂g 1.52; t₂g 1.29; t₂g 1.18; eg 1.04; eg 1.05.", "Fe's moment is 3.85 μB at any instant, as a root mean square along one axis, and 3.83 μB of that lasts rather than being screened. Its d states peak at about −2.4, −0.9 and +3.3 eV from the middle of the gap. Peaks that lie over 1 eV away are rough, and may merge. A broad band may give none, though it holds many states. The gap is found from a self-energy that is continued from imaginary frequencies, so gaps that differ by under about 0.4 eV may differ only by noise."]}, "run_times": {"this_calculation": ["Quantum ESPRESSO, DFPT@PBEsol linear-response Hubbard U with its ground state (12 atoms, 1 perturbed atom, coarse k- and q-meshes): 16 min on 16 vCPUs (AMD EPYC)."]}}